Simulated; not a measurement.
{"formula": "ZnAs2F8", "space_group": "C2/c", "property": "electric field gradients and quadrupole couplings", "method": {"name": "r²SCAN+rVV10", "program": "dft", "known_error": "In our tests on 74 crystals, 83 quadrupole couplings of various elements lay typically 10% from the measured ones, and within 25% four times in five, though small ones can be far off."}, "notes": ["The gradients are for atoms at rest. Vzz is the tensor's principal value of largest size. A coupling is the size of eQVzz/h, for the isotope's tabulated quadrupole moment Q (Stone, IAEA, INDC(NDS)-0833, 2021). A site's number counts its element's sites in the structure's order.", "The remaining notes are on the crystal's structure and ground state.", "The gap of a halide in r²SCAN+rVV10 is typically 25 to 35% too narrow, by our tests."], "structure": {"cell": {"a": 11.529, "b": 5.706, "c": 10.209, "beta": 113.14}, "sites": [["Zn", "4e", 0, 0.1731, 0.25], ["As", "8f", 0.1281, 0.3313, 0.6191], ["F", "8f", 0.0356, 0.357, 0.9304], ["F", "8f", 0.088, 0.1204, 0.4623], ["F", "8f", 0.1249, 0.1011, 0.7378], ["F", "8f", 0.1314, 0.3976, 0.2584]], "relaxed_in": "r²SCAN+rVV10", "starting_structure": "a calculated one from the Alexandria database"}, "values": {"sites": {"Zn": {"Vzz_1e21_V_per_m2": -1.43, "asymmetry": 0.6, "isotope": "67Zn", "quadrupole_coupling_size_MHz": 4.23, "highest_NQR_line_MHz": 1.2}, "As": {"Vzz_1e21_V_per_m2": -24.3, "asymmetry": 0.07, "Vzz_axis": "at 32° to its shortest bond (to F)", "isotope": "75As", "quadrupole_coupling_size_MHz": 183, "highest_NQR_line_MHz": 91.4}, "F1": {"Vzz_1e21_V_per_m2": 16.8, "asymmetry": 0.18}, "F2": {"Vzz_1e21_V_per_m2": 13.0, "asymmetry": 0.42}, "F3": {"Vzz_1e21_V_per_m2": 16.5, "asymmetry": 0.12}, "F4": {"Vzz_1e21_V_per_m2": 9.71, "asymmetry": 0.5}}}, "ground_state": {"method": "r²SCAN+rVV10", "program": "dft", "energy_above_hull_meV_per_atom": 97, "magnetic_order": "none"}, "notes_on_the_results": {"notes": ["Among the atoms of As, Vzz lies along 2 different directions.", "By Löwdin's projections, As's p orbital along the axis of Vzz holds 0.71 electrons, and the two across it 0.48 each on average. These counts move charge from anions to cations, so they compare only between sites with like neighbours, and to about 0.03 electron. In our tests such counts followed large changes of a gradient, but not always those of about 10%."]}, "run_times": {"this_property": ["r²SCAN+rVV10 single point with electric field gradients (22 atoms, 120 k-points): 12 s on 16 vCPUs (AMD EPYC).", "r²SCAN+rVV10 single point (22 atoms, 120 k-points): 16 s on 16 vCPUs (AMD EPYC).", "Together these used 7.5 vCPU-minutes."]}}